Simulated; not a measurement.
{"step": "CHNH2* → CHNH* + H*", "face": "MnP-type RhSi(011)", "about": "Part of a network of reactions for the thermal atomic layer deposition of RhSi on itself. The slab was cut from the crystal at rev-vdW-DF2's lattice (a = 5.570, b = 3.107, c = 6.393 Å), and is 7.0 Å thick, with its lowest 50% of atoms held and Si outermost. In rev-vdW-DF2 it had the lowest surface energy of 38 endings of 9 low-index faces that aren't polar, each in its smallest cell, at chemical potentials midway between those of the film's equilibria with its two neighbouring solids. In rev-vdW-DF2's tests of this slab with Cl, CO and an adatom, a finer k-mesh than the energies' moved an energy of adsorption by up to 0.02 eV (1.2%), and more held layers by 0.05 eV (3.8%), where the percentages are of those energies' mean size. The film is taken to be this form of the crystal, though it may grow in another, or be amorphous.", "method": "Plane-wave PAW DFT in our DFT code. rev-vdW-DF2 made the structures and vibrations, from starts that learned potentials proposed, and r²SCAN+rVV10, optB88-vdW and RPBE are single points on those structures. optB88-vdW is close kin to rev-vdW-DF2, so their agreement shows little, and RPBE has no dispersion, so it binds large fragments too weakly. A star marks what is adsorbed. Each fragment is alone in its cell on a clean face, where a film that grows is crowded and rough. Energies are electronic, with no zero-point energy unless they say so. The slab is Rh48Si48, with its lowest 48 atoms held, in a cell of 1.58 nm² by 25 Å, with a dipole correction. Its k-mesh is 2×2 shifted for structures and 2×2 shifted for energies, which are extrapolated from a Gaussian smearing of 0.2 eV. Each energy had a search for lower electronic states. rev-vdW-DF2's also tested for a magnet, and the other methods have spin only where it found one. Wavenumbers are with the slab held still, so by the reduced mass the stretch of a bond to one of its atoms is too low, by up to about half where that atom is much the lighter. Reactants and products are each at their lowest found, and apart, from runs that aren't among those timed here. Atoms count as bonded within 1.22 times the sum of their covalent radii plus 0.1 Å, and hollows of different stacking aren't told apart.", "search": "The learned potential PET-MAD began 18 scans and 40 guesses with the bonds half made, and refined the lowest, which it also tried at 24 other places. Another learned potential climbed from 32 copies of the lowest tops. DFT tried 4 of the lowest paths, and a lower one may exist. Moves between sites and conformers are taken to be faster than the step. One calculator jumped between all these structures, which is the likely cause of any warning on its trajectory's energy.", "known_errors": ["Against 15 barriers of small molecules on Ru, Rh, Ir and NiAl, derived from measurements (three are those of functionals that match molecular beams, one of them RPBE), the mean absolute error was 0.41 eV (46% of the mean size) in rev-vdW-DF2, 0.50 (55%) in r²SCAN+rVV10, 0.35 (39%) in optB88-vdW and 0.16 (18%) in RPBE. On average rev-vdW-DF2 put the 7 from the gas 0.56 eV (77%) too low, the 5 splittings on the surface 0.29 eV (31%) too low and the 3 recombinations 0.28 eV (22%) too high. In rev-vdW-DF2, 29 differences between them of over 0.2 eV (0.87 on average) were 58% off, and 86% had the right sign. So rev-vdW-DF2 missed our pass mark (0.2 eV and 25%, with differences under 50% off and 85% right in sign). RPBE met it. Trends between faces are barely tested. No measured case had a halogen, a precursor or a large ligand, or was on Mo or a silicide.", "A random 162 steps were searched again on PET-MAD alone, about three times as hard and from another seed. In rev-vdW-DF2 its top was over 0.1 eV lower (about 14% of a typical barrier) in 24, and that much higher in 11. Only 10 of the lower ones were converged saddles that lead to the products, and those were at most 0.5 eV lower.", "As a test of the program alone, VASP made r²SCAN+rVV10 single points on the same structures for 1099 steps of smaller fragments without spin. Its barriers differed from our DFT code's by a mean 0.004 eV (0.6% of their mean size), and by at most 0.03."], "outcome": "The top is a saddle that was converged on DFT's forces, with a negative curvature along its mode. DFT relaxations from its two sides gave the structures before and after it. Those could stop at 0.05 eV/Å, so either may be a shelf and no true minimum.", "top_above_the_reactants_eV": {"rev-vdW-DF2": 0.76, "r²SCAN+rVV10": 0.8, "optB88-vdW": 0.78, "RPBE": 0.76, "range": "0.04 eV, 5% of their mean size (0.04 eV without RPBE)"}, "reaction_energy_eV": {"rev-vdW-DF2": -0.15, "r²SCAN+rVV10": -0.21, "optB88-vdW": -0.17, "RPBE": -0.03, "range": "0.18 eV, 129% of their mean size (0.06 eV without RPBE)", "signs": "too near zero to tell"}, "rates": {"about": "By transition-state theory, at kT/h over the highest in free energy of the top and the two sides, with no tunnelling, diffusion or count of equivalent paths. Where two fragments meet, a constant is per site, and is to be multiplied by both coverages. The adsorbate's atoms vibrate harmonically on a rigid slab, with imaginary modes and those under 50 cm⁻¹ raised to that, which understates the entropy of what is loosely bound.", "°C": [200, 300, 400], "forward": {"rev-vdW-DF2_zero_point_change_to_the_top_eV": -0.19, "rev-vdW-DF2_prefactor_over_the_top_at_300_°C_per_s": "2.4e+12", "log10_rate_constant_per_s": {"rev-vdW-DF2": [6.3, 7.4, 8.2], "r²SCAN+rVV10": [5.9, 7.1, 7.9], "optB88-vdW": [6.1, 7.2, 8.0], "RPBE": [6.4, 7.4, 8.2], "range": [0.5, 0.3, 0.3], "range_without_RPBE": [0.4, 0.3, 0.3]}}, "backward": {"rev-vdW-DF2_zero_point_change_to_the_top_eV": -0.09, "rev-vdW-DF2_prefactor_over_the_top_at_300_°C_per_s": "2.2e+13", "log10_rate_constant_per_s": {"rev-vdW-DF2": [4.4, 6.0, 7.2], "r²SCAN+rVV10": [3.5, 5.3, 6.5], "optB88-vdW": [4.1, 5.7, 6.9], "RPBE": [5.8, 7.2, 8.2], "range": [2.3, 1.9, 1.7], "range_without_RPBE": [0.9, 0.7, 0.7]}}}, "in_rev-vdW-DF2": {"apart": {"CHNH2*": "C to 1 Si", "CHNH*": "C to 1 Rh; N to 1 Si", "H*": "H to 1 Si"}, "along_the_path": {"before": {"eV_against_the_top_on_the_structures_mesh": -0.77, "parting_N3–H4_Å": 1.03, "bonded": "C to 1 Si"}, "top": {"eV_against_the_top_on_the_structures_mesh": 0.0, "parting_N3–H4_Å": 1.59, "bonded": "C to 1 Si; H to 1 Rh"}, "after": {"eV_against_the_top_on_the_structures_mesh": -0.08, "parting_N3–H4_Å": 2.27, "bonded": "C to 1 Si; H to 1 Rh"}}, "at_the_top": {"bonds_to_the_slab_Å": {"C1–Si(s)": [1.91], "H4–Rh(s)": [1.72]}, "own_bonds_Å": {"C1–H2": 1.1, "C1–N3": 1.28, "N3–H5": 1.03}, "bader_charge_e": -0.47, "bader_charges_e": {"C1": 0.07, "H2": 0.05, "N3": -1.09, "H4": 0.14, "H5": 0.36}, "work_function_eV": {"clean": 4.84, "with_it": 4.39}, "d_band_centre_of_the_bonded_atoms_when_clean_eV": -2.06, "largest_move_of_a_slab_atom_Å": 0.2, "wavenumbers_cm-1": "410i 75 212 217 486 576 665 692 1003 1026 1064 1298 1549 2965 3300", "structure_Å": "C1 0.00 0.00 2.03; H2 -0.63 -0.48 2.80; N3 1.16 0.47 2.31; H4 1.67 1.01 0.91; H5 1.51 0.36 3.27; Si(s) -0.51 0.15 0.19; Rh(s) 1.46 1.35 -0.77"}}, "run_times": ["a search for a fragment's poses with the learned potential PET-MAD (101 atoms): 162 s on 16 vCPUs (AMD EPYC).", "a search for a step's saddles with the learned potential PET-MAD (101 atoms): 383 s on 16 vCPUs (AMD EPYC).", "rev-vdW-DF2 search for a saddle and its ends in our DFT code, with the learned potential PET-MAD choosing the steps, 2 runs (101 atoms): 370 to 684 s each on 16 vCPUs (AMD EPYC).", "rev-vdW-DF2 relaxation of a slab in our DFT code (96 atoms): 34 s on 16 vCPUs (AMD EPYC).", "rev-vdW-DF2 single point on a slab in our DFT code, with a search for lower electronic states, 3 runs (96 to 101 atoms): 30 to 221 s each on 16 vCPUs (AMD EPYC).", "r²SCAN+rVV10 single point on a slab in our DFT code, with a search for lower electronic states, 2 runs (96 to 101 atoms): 130 to 138 s each on 16 vCPUs (AMD EPYC).", "optB88-vdW single point on a slab in our DFT code, with a search for lower electronic states, 2 runs (96 to 101 atoms): 26 to 55 s each on 16 vCPUs (AMD EPYC).", "RPBE single point on a slab in our DFT code, with a search for lower electronic states, 2 runs (96 to 101 atoms): 19 to 30 s each on 16 vCPUs (AMD EPYC).", "searches for saddles and their ends with a learned potential, and not DFT (101 atoms): 23 s on one shared H100.", "rev-vdW-DF2 force constants of an adsorbate by finite differences in our DFT code (101 atoms): 567 s on 16 vCPUs (AMD EPYC)."]}